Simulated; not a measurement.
{"formula": "Cs2NaYF6", "space_group": "Fm-3m", "property": "spin–orbit splittings at the band edges", "method": {"name": "r²SCAN with spin–orbit coupling", "program": "dft", "known_error": "In our tests on 11 semiconductors with no atom heavier than tellurium, r²SCAN's split-off energies were typically 5% under the measured ones (in Carrier and Wei, arXiv:cond-mat/0403409), while its gaps are usually too narrow, and its spin splittings have had only one test against measurement (Sakano et al., arXiv:1205.3005)."}, "notes": ["The bands, and so the gap, were made self-consistent with spin–orbit coupling, with no atom moved.", "The crystal has an inversion, which with time reversal keeps every level twofold, so no band's spins are split.", "Coordinates of k are in the reciprocal axes of the conventional cell.", "The remaining notes are on the crystal's structure and ground state.", "The gap of a halide in r²SCAN is typically 25 to 35% too narrow, by our tests."], "values": {"r²SCAN_gap_without_the_coupling_eV": 8.1, "r²SCAN_gap_with_the_coupling_eV": 8.08, "valence_top_at": "near k = (0.08, 0.08, 0.08)", "conduction_bottom_at": "Γ", "valence_spin_splitting_meV": 0, "valence_spin_splitting_coefficient_α_eV_Å": 0, "conduction_spin_splitting_meV": 0, "conduction_spin_splitting_coefficient_α_eV_Å": 0}, "structure": {"cell": {"a": 9.025}, "sites": [["Cs", "8c", 0.25, 0.25, 0.25], ["Na", "4a", 0, 0, 0], ["Y", "4b", 0.5, 0.5, 0.5], ["F", "24e", 0.2589, 0, 0]], "relaxed_in": "r²SCAN", "starting_structure": "a calculated one from the Materials Project"}, "ground_state": {"method": "r²SCAN", "program": "dft", "energy_above_hull_meV_per_atom": 0, "magnetic_order": "none"}, "notes_on_the_results": {"notes": ["Without the coupling, the valence edge at Γ is a threefold level. With it, the second pair of levels there lies under 1 meV lower than the first, and the third under 1 meV lower. The closest fit to one threefold level has a split-off energy of under 1 meV. That doesn't count as a value, since without the coupling another level lies only 48 meV beyond it, and may be among those pairs.", "Without the coupling, the conduction edge isn't a threefold level that lies clear of the other bands, so it gets no split-off energy."]}, "run_times": {"this_property": ["r²SCAN+SOC single point with band energies (10 atoms, 4×4×4 k-mesh, with a search for the band edges over many further k-points): 6 s on 16 vCPUs (AMD EPYC)."]}}